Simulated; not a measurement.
{"formula": "MgF2", "space_group": "P4_2/mnm", "property": "point defect", "of": {"defect": "O on F's site"}, "method": {"name": "DD-RSH-CAM supercell at one k-point, with the atoms held where r²SCAN left them after a search in PBEsol, and corrected for its size", "program": "VASP 6.6.1, with our DFT code for the band gap and the permittivities, and pydefect 0.10.1 for the correction", "known_error": "Four deep acceptors' levels were 0.4 to 1.2 eV deeper than measured."}, "notes": ["Charges from +1 to −1 were calculated, in a supercell of 78 atoms whose images lie 9.7 Å apart. There, at one mean-value k-point, away from Γ, VASP relaxed eleven defect structures with PBEsol, and then, with r²SCAN, the best at each charge that the defect held. A relaxation stops, often at its first step in the second functional, once it is predicted to gain under 4 meV more in the first or 8 meV in the second, and that gain is counted. One that runs out of steps may have up to 50 meV left. The size correction (after Kumagai and Oba) uses a static permittivity of 4.6 to 5.4 by axis.", "Each charge's spin was chosen at a k-point that splits degenerate levels, and in PBEsol unless another came close there, so a higher one may be the true one. Only the nearest neighbours are listed, so longer bonds may be left out.", "The remaining notes are on the crystal's structure and ground state.", "The gap of a halide in r²SCAN is typically 25 to 35% too narrow, by our tests."], "caution": "Some of these results are doubtful; see the notes after them.", "structure": {"cell": {"a": 4.622, "c": 3.046}, "sites": [["Mg", "2a", 0, 0, 0], ["F", "4f", 0.303, 0.303, 0]], "relaxed_in": "r²SCAN", "starting_structure": "a calculated one from the Materials Project"}, "values": {"host_band_gap_eV": 14.24, "stable_charges": [1, 0, -1], "transition_levels": [{"charges": "+1/0", "above_valence_band_eV": 4.89, "below_conduction_band_eV": 9.35}, {"charges": "0/-1", "above_valence_band_eV": 8.99, "below_conduction_band_eV": 5.25}]}, "ground_state": {"method": "r²SCAN", "program": "our DFT code", "energy_above_hull_meV_per_atom": 0, "magnetic_order": "none"}, "notes_on_the_results": {"notes": ["VASP then ran DD-RSH-CAM on three of the defect's structures and on the perfect cell, with the atoms held. Those are the states that were stable in r²SCAN or might become so, and the hybrid hasn't tested any other charge. The valence-band top is the perfect cell's highest level, moved by r²SCAN's step from its k-point to the true top, and the gap of 14.2 eV is DD-RSH-CAM's by our DFT code. DD-RSH-CAM's share of exact exchange falls from 100% at short range to 51% at long range, which is the inverse of the crystal's electronic permittivity, and is half way between at 0.3 Å.", "As the Fermi level rises through the gap, the defect's charge goes from +1 to 0, then −1. (+1/0) lies 4.89 eV above the valence-band top and 9.35 eV below the conduction-band bottom. (0/−1) lies 8.99 eV above the valence-band top and 5.25 eV below the conduction-band bottom.", "Counting from the valence-band top, the study from r²SCAN's energies, in HSE06's gap of 9.5 eV, has (+1/0) at 1.33 eV; (0/−1) at 5.16 eV. That puts (+1/0) 8.14 eV and (0/−1) 4.32 eV below HSE06's conduction-band bottom.", "At a charge of −1, it has 3 Mg at 1.88 Å, where F had 3 Mg at 1.99 Å. At a charge of 0, with one unpaired electron and 95% of the atoms' spin on one O, it has 3 Mg at 2.03 Å, where F had 3 Mg at 1.99 Å. At a charge of +1, with two unpaired electrons and 95% of the atoms' spin on one O, it has 3 Mg at 2.09 to 2.39 Å, where F had 3 Mg at 1.99 Å.", "In the study in r²SCAN, the last hole at a charge of +1 is bound hardly more deeply, if at all, than one that traps itself in the perfect crystal, which gains 1.42 eV with its self-interaction avoided. So it may belong or pass to the host, and that charge may not be stable. In our tests on seven alkali halides, DD-RSH-CAM's gap was within 0.45 eV of the measured one in five, and 0.8 and 1.3 eV too wide in the two fluorides. So this gap may be too wide, and levels may lie nearer one edge or both than is given.", "The remaining notes are on the crystal's structure and ground state.", "The crystal's relaxation began in space group Pnnm with 6 atoms in the primitive cell, and ended within 0.03 Å of the higher symmetry of space group P4_2/mnm."]}, "run_times": {"this_property": ["Our DFT code, r²SCAN DFPT permittivity and Born charges with their ground state (6 atoms, 128 k-points, further k-points of its own for the field's response): 8 s on 4 vCPUs (AMD EPYC).", "Our DFT code, RPA@r²SCAN dielectric matrix at one q-point with its ground state (6 atoms, 8 k-points, 584 empty bands, 150 eV screening cutoff): 6 s on 4 vCPUs (AMD EPYC).", "Our DFT code, DD-RSH-CAM single point (6 atoms, 108 k-points): 8 s on 16 vCPUs (AMD EPYC).", "Our DFT code, DD-RSH-CAM's screened stand-in single point with band energies (6 atoms, 108 k-points, bands at 2 k-points): 13 s on 16 vCPUs (AMD EPYC).", "Our DFT code, r²SCAN single point (6 atoms, 128 k-points): 4 s on 4 vCPUs (AMD EPYC).", "Our DFT code, HSE06 single point with band energies (6 atoms, 108 k-points, bands at 2 k-points): 10 s on 16 vCPUs (AMD EPYC).", "Our DFT code, r²SCAN single point with band energies (6 atoms, 490 k-points, bands at 4 k-points): 8 s on 4 vCPUs (AMD EPYC).", "Our DFT code, r²SCAN DFPT Γ-point phonons, permittivity and Born charges with their ground state (6 atoms, 128 k-points, further k-points of its own for the field's response): 13 s on 4 vCPUs (AMD EPYC).", "pydefect, finite-size charge corrections, 12 runs: 2 to 3 s each on 4 vCPUs (AMD EPYC), summing to 31 s.", "Its runs, timed or not, include those on the perfect crystal, and the semilocal search for the defect's structures."]}}